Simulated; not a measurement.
{"material": "amorphous Sr₀.₆Si₀.₄O₁.₄ on 4H-SiC", "family": "amorphous insulators on GaN and silicon carbide", "design": {"channel": "4H-SiC", "host": "Sr", "guest": "Si", "share": 0.4, "nitrogen": 0}, "what": "band alignment of amorphous Sr₀.₆Si₀.₄O₁.₄ on 4H-SiC(0001)", "method": "The line-up is the mean of 10 stacks in r²SCAN, and the insulator's edges are the median of 6 vibrating cells in dielectric-dependent PBE0. All were quenched with the learned potential PET-MAD. The channel's edges are HSE06's, with spin–orbit coupling. The code is our DFT code, but for the channel's lattice and spin–orbit shift and the permittivity, which are VASP's. The interfaces are abrupt, with no interlayer. A stack has a gap if r²SCAN gives it over 0.3 eV at its one k-point. The others are averaged in, and the barriers are unsound if they are the majority. The optical permittivity is from r²SCAN in VASP.", "check_against_measurements": {"summary": "Barriers for holes were compared with 18 photoemission values from three groups, mostly of simple oxides on GaN. A change of insulator within one group's values was 0.63 eV off, against 1.03 eV for predicting no change, but among the metal oxides alone it was hardly better than predicting no change. Barriers for electrons failed the same check (1.6 eV off, no better than no change), and oxynitrides, the interface's own dipole and the other properties are unchecked.", "properties": {"barrier for holes": {"bar": "missed, with an error in a change of 0.63 eV, where 0.5 was allowed and predicting no change gives 1.03", "least_change_taken_as_resolved": "0.65 eV"}}, "failed": {"barrier for electrons": "an error in a change of 1.63 eV, against a bar of 0.50 and 1.60 for predicting no change"}}, "known_limit": "Against 12 measured cases on GaN and SiC, ten of this method's conduction edges were within about 0.8 eV, as often high as low. MgO's was about 3 eV too low, and that of an oxide of Al and Ti 1.5 eV too high. So a change in the barrier for electrons between insulators was no better than predicting none.", "caveats": ["By our own rule, a cell is partly crystallised if its cations' strongest Bragg peak is over half a perfect crystal's. Glassy ones have 0.15 to 0.4 of it, and some lie between.", "The hybrid's gaps of these glasses can miss those of real films by about 2 eV either way. Silica's is 9.9 eV against a measured 8.9 (Afanas'ev and Stesmans, 2000), and MgO's barriers on GaN are 2.3 eV for holes and 0.1 for electrons, against a measured 1.2 and 2.8 (Supardan and colleagues, 2019)."], "percent_of_stacks_with_a_gap": 100.0, "channel_gap_ev": 3.137, "values": {"electron_barrier_ev": 1.468, "hole_barrier_ev": 1.759, "insulator_gap_ev": 6.364, "density_g_cm3": 3.688, "optical_permittivity": 2.688}, "standard_errors_of_sampling": {"electron_barrier_ev": 0.182, "hole_barrier_ev": 0.21, "insulator_gap_ev": 0.111, "density_g_cm3": 0.044, "optical_permittivity": 0.018}, "partly_crystallised_but_counted_with_the_rest": {"stacks": "0 of 10", "cells_of_the_glass": "0 of 6"}, "definitions": "The barrier for holes is the channel's valence edge less the insulator's, and that for electrons is the insulator's conduction edge less the channel's. By our own rule, the glass's valence edge passes over one filled level for every 20 anions, which in oxides usually puts it 0.2 to 0.7 eV under the highest, and with nitrogen can put it further. Its conduction edge passes over up to as many empty levels that are spread over fewer than ten atoms.", "run_times": ["r²SCAN and HSE06 on the channel's crystal in our DFT code (8 atoms): 8 s on 16 vCPUs (Intel Xeon).", "melt, quench and vibrations of the glass with PET-MAD, 6 runs (108 atoms): 1,565 to 3,192 s each on 4 vCPUs (AMD EPYC).", "r²SCAN relaxation of the glass in our DFT code, 6 runs (108 atoms): 127 to 496 s each on 16 vCPUs (AMD EPYC, Intel Xeon).", "levels of the glass in our DFT code, once with HSE06 and twice with dielectric-dependent PBE0, 6 runs (108 atoms): 203 to 370 s each on 16 vCPUs (AMD EPYC, Intel Xeon).", "melt and quench of the insulator on the channel with PET-MAD, 10 runs (281 atoms): 1,185 to 1,636 s each on 16 vCPUs (AMD EPYC).", "r²SCAN relaxation of the stack in our DFT code, 10 runs (377 atoms): 220 to 976 s each on 16 vCPUs (Intel Xeon)."]}